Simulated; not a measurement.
{"series": "The residual resistivity of LuSi (CrB type) with defects, about 6 for each 100 of all the crystal's sites", "what_changes": "the defect", "about": "These values are gathered from the members' own records, and the series may have further members that aren't given here. A pair of members is compared in the methods that have both. The methods disagree on it if two put it in opposite orders, each by more than any stated margin, and it's otherwise too close to tell if one is within that margin. Signs are counted likewise. A percentage is null where the mean size is within the margin. Agreement between methods doesn't show that they're right.", "quantities": [{"quantity": "the residual resistivity, in µΩ·cm", "methods_and_checks": ["The Kubo–Greenwood formula on plane-wave DFT in VASP, with our own extrapolation from an added scattering rate η to none, in three random supercells of about 200 sites, with their atoms at rest after relaxations by a learned potential and then PBEsol. The cells' scatter leaves a value unsure by several per cent or more, in all the methods alike, so close members' order is unsure. We didn't calculate whether a crystal would hold so much disorder. We compared about 680 of our results with about 3 defects for each 100 sites, in PBEsol, with the dilute limit by another method and program, which they needn't match exactly. In hosts with ample carriers, about 530 defects with no spin gave a median of 0.99 times that limit, with four fifths between 0.78 and 1.22 times, and all between 0.3 and 2.5. Another 70 weak scatterers, whose limit is under 5 µΩ·cm, gave 0.8 to 2.3 times, and 34 that were run with spin 0.2 to 1.9. In semimetals and other hosts with few carriers, 46 gave 0.1 to 3.3 times. That leaves out the cases that we call unresolved and ten whose guests lay in another place, and no larger amount was compared. The functionals share these errors, so their spread is no bound on them. This method narrowly passed its lab check on crystals. r²SCAN (or PBEsol, for three with moments) was off by a factor of 1.32 on average, where our limit for passing is 1.35, against the measured residual resistivities of 21 crystals with 2 to 26% of vacancies or solutes. It gave 0.6 to 1.3 times the measured value, but 3.5 times for one nitride whose perfect crystal is unstable. It put in the right order all ten pairs that differ only in amount, and whose measured values differ by over 20%. None had interstitials or exchanged atoms, and none was of NiAl, TiN, Ru, Mo, Rh or Ir."], "members": [{"member": "Lu on sites of Si", "note": "In the relaxation up to 8 of a cell's atoms on sites moved by over 0.6 Å, so many of its defects may have changed their form, and the name says only how they began. A cell changed its shape by 3%, which a film's surroundings might not allow.", "r²SCAN": 165.0, "PBEsol": 159.0, "LDA": 161.0}, {"member": "Si on sites of Lu", "note": "In the relaxation up to 12 of a cell's atoms on sites moved by over 0.6 Å, so many of its defects may have changed their form, and the name says only how they began.", "r²SCAN": 125.0, "PBEsol": 117.0, "LDA": 119.0}, {"member": "vacancies on sites of Lu", "r²SCAN": 129.0, "PBEsol": 128.0, "LDA": 130.0}, {"member": "vacancies on sites of Si", "r²SCAN": 125.0, "PBEsol": 127.0, "LDA": 127.0}], "agreement": {"margin": 2.0, "all methods": {"on_each_member's_sign": {"agree": 4, "disagree": 0}, "on_each_pair's_order": {"agree": 4, "disagree": 0, "too_close_to_tell": 2}}, "PBEsol against r²SCAN": {"on_each_member's_sign": {"agree": 4, "disagree": 0}, "on_each_pair's_order": {"agree": 4, "disagree": 0, "too_close_to_tell": 2}, "mean_difference": -3.25, "mean_absolute_difference_as_percent_of_the_mean_size": 3.1, "mean_absolute_difference_in_changes_between_members_as_percent_of_their_mean_size": 28.2}, "LDA against r²SCAN": {"on_each_member's_sign": {"agree": 4, "disagree": 0}, "on_each_pair's_order": {"agree": 5, "disagree": 0, "too_close_to_tell": 1}, "mean_difference": -1.75, "mean_absolute_difference_as_percent_of_the_mean_size": 2.4, "mean_absolute_difference_in_changes_between_members_as_percent_of_their_mean_size": 23.4}}}]}